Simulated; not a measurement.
{"formula": "Ti(PO4)F", "space_group": "C2/c", "property": "lattice thermal conductivity", "of": {"temperature_K": 600}, "method": {"name": "the phonons' Boltzmann equation with three-phonon, four-phonon and isotope scattering, and wave-like tunnelling between branches, on forces from r²SCAN", "program": "The DFT code, phono3py 4.13 and FourPhonon 1.3, with our own scripts for the force constants", "known_error": "In our test of r²SCAN near 300 K on 7 crystals with such strongly damped phonons, it was typically a factor of 1.4 from the measured value, and mostly too low."}, "notes": ["The crystal is taken as perfectly ordered, and any mixing of its elements on one kind of site, as in a solid solution, would usually lower the conductivity, and greatly if their masses differ widely.", "The conductivity is a mean over directions, for the perfect lattice as it is at 0 K, whether or not that survives to this temperature.", "The force constants were fitted to the forces in 100 randomly displaced supercells, with Born charges found by perturbation theory with r²SCAN.", "The strongest bonds set the cubic forces' share, which says little of a loosely held atom.", "The carriers' medians are weighted by the heat that each mode carries, and that of the free path needn't be the product of the other two. These medians follow whichever modes still carry the heat, so more scattering can raise them.", "The carriers' speed along a direction is only its part that way, and the figures that name no direction are of the mean.", "Branches are counted from the lowest at each wavevector.", "The phonons' mesh has 490 wavevectors, and a listed mode's share of the heat is that of all its equivalent wavevectors together. The modes nearest Γ also stand for the longer waves that the mesh misses, so their shares, and those of the lowest frequencies, depend on the mesh. The four-phonon rates are sampled at random, so the lifetime and share of a mode that is scattered mostly that way can be far off.", "Tunnelling between branches is in the conductivity, and is left out of the shares of the heat and of the medians.", "An element's sites are numbered in the order in which the structure lists them.", "Wavevectors q are in the reciprocal axes of the conventional cell.", "The remaining notes are on the crystal's structure and ground state.", "In a wide-gap oxide of Ti, V, Nb, Ta, Mo or W, the gap in r²SCAN is typically 0 to 15% below the measured edge of absorption, by our tests."], "caution": "Some of these results are doubtful; see the notes after them.", "structure": {"cell": {"a": 7.334, "b": 7.123, "c": 7.317, "beta": 118.73}, "sites": [["Ti", "4c", 0.25, 0.25, 0], ["P", "4e", 0, 0.1286, 0.25], ["O", "8f", 0.1034, 0.2538, 0.1567], ["O", "8f", 0.1644, -0.0027, 0.9199], ["F", "4e", 0, 0.6685, 0.25]], "relaxed_in": "r²SCAN", "starting_structure": "a calculated one from the Materials Project"}, "values": {"conductivity_W_per_m_K": 3.7, "conductivity_by_axis_W_per_m_K": {"a": 5.0, "b": 2.0, "c": 4.3}, "principal_conductivities_W_per_m_K": [2.0, 4.2, 5.0], "isotopically_pure_conductivity_W_per_m_K": 3.7, "conductivity_in_100_nm_grains_W_per_m_K": 3.3, "conductivity_by_axis_within_one_100_nm_grain_W_per_m_K": {"a": 4.4, "b": 1.8, "c": 3.9}, "frequency_below_which_heat_is_carried_in_100_nm_grains_cm-1": {"50%": 96, "90%": 388}, "percent_of_heat_by_the_lowest_three_branches_in_100_nm_grains": 60, "lattice_thermal_diffusivity_mm2_per_s": 1.2, "isochoric_heat_capacity_MJ_per_m3_K": 3.02, "heat_carriers": {"median_free_path_nm": 6.8, "median_speed_km_per_s": 3.7, "median_lifetime_ps": 1.9, "percent_of_heat_capacity_that_carries_half_the_heat": 1.5}, "heat_carriers_along_the_best_direction": {"median_speed_km_per_s": 3.3, "median_lifetime_ps": 2.0, "percent_of_heat_capacity_that_carries_half_the_heat": 0.64}, "heat_carriers_along_the_worst_direction": {"median_speed_km_per_s": 1.9, "median_lifetime_ps": 1.5, "percent_of_heat_capacity_that_carries_half_the_heat": 1.2}, "frequency_below_which_heat_is_carried_cm-1": {"50%": 90, "90%": 359}, "percent_of_heat_by_frequency_cm-1": {"0 to 100": 59, "100 to 200": 19, "200 to 300": 8, "300 to 400": 6, "400 to 500": 3, "500 to 600": 2, "over 600": 3}, "percent_of_heat_by_branch": {"1": 21, "2": 26, "3": 18, "4": 4, "5": 4, "6": 2, "7 to 42": 26}, "modes_that_carry_the_most_heat": [{"branch": 2, "at": "q = (0, 1/7, 1/7)", "equivalent_wavevectors": 4, "frequency_cm-1": 51, "speed_km_per_s": 6.7, "lifetime_ps": 6.1, "percent_of_heat": 2.7}, {"branch": 2, "at": "q = (0, 0, 1/7)", "equivalent_wavevectors": 2, "frequency_cm-1": 42, "speed_km_per_s": 6.8, "lifetime_ps": 9.4, "percent_of_heat": 2.5}, {"branch": 1, "at": "q = (1/5, 0, −1/7)", "equivalent_wavevectors": 2, "frequency_cm-1": 38, "speed_km_per_s": 5.4, "lifetime_ps": 11, "percent_of_heat": 2.5}, {"branch": 3, "at": "q = (1/5, 0, −1/7)", "equivalent_wavevectors": 2, "frequency_cm-1": 95, "speed_km_per_s": 9.0, "lifetime_ps": 3.1, "percent_of_heat": 1.9}, {"branch": 3, "at": "q = (1/5, 0, 0)", "equivalent_wavevectors": 2, "frequency_cm-1": 80, "speed_km_per_s": 7.3, "lifetime_ps": 4.6, "percent_of_heat": 1.7}, {"branch": 3, "at": "q = (1/5, 1/7, 0)", "equivalent_wavevectors": 4, "frequency_cm-1": 87, "speed_km_per_s": 6.4, "lifetime_ps": 3.5, "percent_of_heat": 1.6}, {"branch": 2, "at": "q = (1/5, 1/7, −1/7)", "equivalent_wavevectors": 4, "frequency_cm-1": 47, "speed_km_per_s": 4.2, "lifetime_ps": 7.4, "percent_of_heat": 1.6}, {"branch": 3, "at": "q = (0, 1/7, 1/7)", "equivalent_wavevectors": 4, "frequency_cm-1": 57, "speed_km_per_s": 6.0, "lifetime_ps": 4.2, "percent_of_heat": 1.5}], "heat_capacity_weighted_anharmonic_linewidth_percent_of_frequency": 4.1, "cubic_forces_at_classical_thermal_displacements_percent_of_harmonic": 19, "four_phonon_percent_of_heat_carrying_phonons_scattering": 21, "tunnelling_percent_of_conductivity": 22}, "ground_state": {"method": "r²SCAN", "program": "dft", "energy_above_hull_meV_per_atom": 0, "magnetic_order": "none"}, "notes_on_the_results": {"notes": ["The direction of the lowest principal value lies along b.", "The conductivity would be 23% higher without four-phonon scattering, and 1% lower in the relaxation-time approximation.", "Our own correction for the longest sound waves, which phono3py's mesh samples poorly, gives 10% of the conductivity.", "The grains' walls are taken to scatter every phonon. The conductivity in grains includes 0.81 W/(m K) of tunnelling, which was calculated again with the walls' scattering added to the modes' widths. The values by axis within one grain include tunnelling.", "Tunnelling isn't calculated again for the mean values without four-phonon scattering and with one isotope of each element, but is held at 0.80 W/(m K).", "By the fitted force constants, the lowest optical mode at Γ is 100 cm⁻¹, with 78% of its kinetic energy on O (45% on O2 and 34% on O1), 11% on P and 10% on F; and the lowest mode of the waves that double the cell, at q = (1/2, 1/2, 1/2), is 57 cm⁻¹, with 45% of its kinetic energy on Ti, 35% on O (20% on O2 and 15% on O1) and 12% on F. A mode can be low because its atoms are heavy, so these shares needn't show which atom is held most loosely.", "At 600 K its phonons are strongly damped. Heat then also shifts their frequencies, which is left out, and can change the value by a third or more.", "A separate calculation of its harmonic spectrum, by frozen waves, found no imaginary mode at its own wavevectors."]}, "run_times": {"this_property": ["Drawing of randomly displaced supercells: 2 s on 4 vCPUs (AMD EPYC).", "r²SCAN single point, 38 runs: from 13 s (42 atoms, 2×2×2 k-mesh) to 25 s (42 atoms, 12 k-points) on 4 vCPUs (AMD EPYC), summing to 12 min.", "r²SCAN single point, 66 runs: from 7 s to 17 s (both of those: 70 atoms, 2×2×2 k-mesh) on 16 vCPUs (AMD EPYC), summing to 12 min.", "r²SCAN DFPT permittivity and Born charges with their ground state (14 atoms, 60 k-points, further k-points of its own for the field's response): 17 s on 16 vCPUs (AMD EPYC).", "phono3py and FourPhonon, phonon Boltzmann transport with three-phonon scattering and randomly sampled four-phonon processes, after a fit of force constants to given forces (14 atoms, 490 three-phonon q-points): 5.2 min on 16 vCPUs (AMD EPYC).", "Together these used 5.6 vCPU-hours."]}}